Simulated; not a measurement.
{"what": "the O 1s, Hf 4f and Si 2p XPS lines at a defect", "defect": "interstitial H", "place": "0.8 Å into the amorphous SiO₂ from interface 1, amorphous HfO₂ under amorphous SiO₂", "stack": "amorphous HfO₂ on amorphous SiO₂", "series": ["XPS lines: interstitial H beside site 222 in a stack of amorphous HfO₂ on amorphous SiO₂, and in stacks of the same bonding, by the share of Zr among Hf and Zr", "XPS lines: interstitial H in a stack of amorphous HfO₂ on amorphous SiO₂, by its depth at interface 1, amorphous HfO₂ under amorphous SiO₂"], "model": "The clean cell has 225 atoms and is 11.0 × 11.0 Å in the plane. It repeats 12 Å of amorphous HfO₂ and 12 Å of amorphous SiO₂, with no vacuum. The periodic stack has 12 Å of amorphous HfO₂ and 12 Å of amorphous SiO₂, with two abrupt interfaces and no hydrogen. Both glasses were melted and quenched together, with walls to keep their cations from mixing, on the learned potential NEP89, and then annealed on the learned potential PET-MAD, while a restraint kept the layers from polarising along the normal. This one was chosen from 12 that r²SCAN relaxed, by their energies, gaps, built-in fields and odd coordinations. r²SCAN aged it by keeping whichever of 441 local disturbances lowered it, and relaxed its atoms and its period at a fixed area. It is one model of many possible local structures.", "method": "XPS binding energies by ΔSCF in VASP 6.6.1, with plane waves to 420 eV and PAW potentials, in the screened hybrid HSE06, the meta-GGA r²SCAN and the GGA PBEsol, each self-consistent. A binding energy is the total energy with one core electron taken from one atom, less the ground state's, with the atoms held. The valence electrons relax about the hole. The hole is spherical and has no spin, and the other core electrons are frozen, so there are no multiplets, spin–orbit splittings, satellites or widths. The structures were relaxed beforehand in our DFT code's HSE06. The runs have the one k-point (¼, ¼, ¼). The electron leaves the cell, and the hole's periodic images are removed by this study's own solution of Komsa and Pasquarello's model, with the layers' calculated optical permittivities. That leaves a lone hole at its nearest interface, with the thick layer on each side going on for ever, and with any layer of under 8.5 Å between them as it is. No layer has free carriers. The defect has the lowest form that a search found near its site, from starts that were built by rule or proposed by learned potentials. It's named as it was built, and its bonds show what it became. Only a few of the added and near atoms have a hole. Most near ones were picked for a bond to an added atom or for the largest change of their potential in our DFT code, so they aren't typical. Each charge has the spin that a search for lower electronic states found in our DFT code, and keeps it with the hole. Of the charges that stayed at the defect, those given are up to three that HSE06 has lowest as the Fermi level crosses the gap of amorphous HfO₂, with the one at its top, and the neutral one of a bare O vacancy. None under −4 was tried, and those over +4 only for some impurities and added protons. The defect's own images are removed by that model too, with static permittivities, and its cell is lined up with the clean stack at the far atoms. The PAW files are H, Hf_sv_GW, O and Si_GW. VASP's warning from BRMIX comes once, as a charged cell's run starts from neutral atoms' densities, and is harmless there. Where mixing didn't settle, a run went on by direct minimisation, and any error from FEXCP is that first try's.", "known_errors": "Against measurements, this study's HSE06 values (r²SCAN's at metals) were off on average by 0.32 eV (28.4%) in 55 shifts of atoms at interfaces or defects (with the right sign in 50 of the 51 of 0.3 eV or more), 0.33 eV (12.1%) in 16 shifts between layers (with the right sign in 16 of the 16 of 0.3 eV or more) and 0.42 eV (42% of a typical shift of 1 eV) in 38 lines counted from another element's or from a metal's Fermi level. Our marks are 25% with nine right signs in ten for each of the first two groups, and 0.5 eV for the third. By those, the first misses. Without GeO₂'s values, whose miss led us to change Ge's PAW file, the first group was 0.29 eV (26.6%) off, and the first misses. 49 more measured values have no calculated one. A measured peak's assignment to a bonding is itself often inferred, and some were measured on another shell, as Ga's and Ge's 3d. Of the shifts in the first two groups, O's 12 were 0.50 eV (32.1%) off; Si's 36 were 0.20 eV (10.8%) off. As a test of the frozen core, HSE06's shifts between gas molecules were set against all-electron ΔSCF in PySCF: O 1s was, on average over 15 shifts, 0.02 eV (1%) off; Hf 4f was, on average over 3 shifts, 0.29 eV (21%) too large; Si 2p was, on average over 5 shifts, 0.26 eV (12%) too large. In r²SCAN, a cell of twice the area moved six shifts in three clean stacks by up to 0.04 eV (4% of a shift of 1 eV), and a 4 × 4 mesh of k-points by up to 0.01. A shift between two layers includes this model's interface dipole. Its error can only be judged from the band offsets, which have the functional's own error too. In our DFT code's HSE06 its barrier for holes from amorphous HfO₂ into amorphous SiO₂, as a mean over its interfaces, is 0.37 eV (36%) under the median of 2 laboratories' measurements. Over this study's defects the size checks average 0.02, 0.03 and 0.07 eV at charges 0, ±1 and ±2 (about 9, 3 and 6% of the initial-state changes), though far-reaching forms have none. At ±3 and ±4, where few have one, the correction for the defect's images averages 0.4 eV (25%). No higher charge has one, so those are the least sure. ", "notes": ["With the defect in charge −1, 9 bonds beyond the defect's own atoms have formed or broken, so the changes include a rearrangement of the stack."], "conventions": "A shift is positive where the binding energy is higher, and counts from a layer's mean line in the clean stack: O 1s and Hf 4f from that of the amorphous HfO₂ and Si 2p from that of the amorphous SiO₂. A mean line is that of the layer's regular inner atoms, with their mean initial state and the mean screening of up to three of them. A shift's initial-state part is that of the core's Kohn–Sham level in the ground state, and its final-state part is the rest, which comes from how the hole is screened. Each binding energy is calculated as a difference from the same line in a gas, and put on an absolute scale by the measured O 1s at 539.9 eV in H₂O (as given in Huang, J. Chem. Theory Comput., 20, 7990, 2024) and Si 2p at 107.3 eV in SiH₄ (as given in Ozaki, arXiv:1607.05544, 2016). A shift uses no measured value. The valence edge of amorphous HfO₂ is its bulk's, at the layer's middle in the clean stack, in each functional's own bands, and a crystal's includes spin–orbit coupling. Its distance from this cell's last filled level is our DFT code's, with r²SCAN's for PBEsol. A measurement from the Fermi level is higher by that level's height over the edge. An IAO charge is an atom's charge in our DFT code's intrinsic atomic orbitals, in HSE06, without the hole. Atoms keep their numbers in the clean stack. A depth counts from the plane that divides two layers, which an interface's own atoms can lie on either side of. Interface 1 is amorphous HfO₂ under amorphous SiO₂. Interface 2 is amorphous HfO₂ over amorphous SiO₂. Added atoms follow the last. A change is an atom's binding energy with the defect, less its own in the clean stack. Places in Å count from the defect's centre, with z across the layers. A size check is what a cell of twice the area, relaxed again, would add to a line's initial-state part, going by the potential at that atom in our DFT code's HSE06. The values don't include it.", "mean_lines_of_the_clean_stack": [{"line": "Hf 4f", "layer": "amorphous HfO₂", "inner_atoms": 22, "of_which_a_hole_counts_in_the_mean": 3, "shift_eV": "the zero", "Hf 4f binding energy from the valence edge of amorphous HfO₂, less that of gaseous HfF₄ from the vacuum, eV": {"HSE06": -11.5, "r²SCAN": -10.71, "PBEsol": -10.43}, "standard_deviation_of_their_initial_state_shifts_in_PBEsol_eV": 0.26, "slope_of_the_layer's_initial_state_shifts_along_z_in_PBEsol_eV_per_nm": -0.24, "part of the line that is screening by the other layers, in the continuum model, eV": 0.05}, {"line": "O 1s", "layer": "amorphous HfO₂", "inner_atoms": 38, "of_which_a_hole_counts_in_the_mean": 3, "shift_eV": "the zero", "O 1s binding energy from the valence edge of amorphous HfO₂, eV": {"HSE06": 527.54, "r²SCAN": 528.27, "PBEsol": 528.68}, "standard_deviation_of_their_initial_state_shifts_in_PBEsol_eV": 0.28, "slope_of_the_layer's_initial_state_shifts_along_z_in_PBEsol_eV_per_nm": -0.24, "part of the line that is screening by the other layers, in the continuum model, eV": 0.06}, {"line": "Si 2p", "layer": "amorphous SiO₂", "inner_atoms": 16, "of_which_a_hole_counts_in_the_mean": 3, "shift_eV": "the zero", "Si 2p binding energy from the valence edge of amorphous HfO₂, eV": {"HSE06": 100.16, "r²SCAN": 100.88, "PBEsol": 100.97}, "standard_deviation_of_their_initial_state_shifts_in_PBEsol_eV": 0.2, "slope_of_the_layer's_initial_state_shifts_along_z_in_PBEsol_eV_per_nm": -0.17, "part of the line that is screening by the other layers, in the continuum model, eV": -0.11}, {"line": "O 1s", "layer": "amorphous SiO₂", "inner_atoms": 34, "of_which_a_hole_counts_in_the_mean": 3, "shift_eV": {"HSE06": 1.75, "r²SCAN": 1.81, "PBEsol": 1.71}, "O 1s binding energy from the valence edge of amorphous HfO₂, eV": {"HSE06": 529.28, "r²SCAN": 530.08, "PBEsol": 530.39}, "standard_deviation_of_their_initial_state_shifts_in_PBEsol_eV": 0.18, "slope_of_the_layer's_initial_state_shifts_along_z_in_PBEsol_eV_per_nm": -0.17, "part of the line that is screening by the other layers, in the continuum model, eV": -0.1}], "the_same_atoms_in_the_clean_stack": [{"atom": "O72", "place": "0.7 Å into the amorphous SiO₂ from interface 1", "bonds_angstrom": {"Si126": 1.613, "Hf24": 1.958}, "bond_angles_degrees": [134], "iao_charge": -0.85, "O 1s shift, eV": {"HSE06": 0.12, "r²SCAN": 0.18, "PBEsol": 0.14}, "parts_of_PBEsol's_shift_eV": {"initial_state": -0.54, "final_state": 0.68}}, {"atom": "Hf10", "place": "1.7 Å into the amorphous HfO₂ from interface 1", "bonds_angstrom": {"O179": 1.924, "O177": 2.05, "O215": 2.065, "O91": 2.074, "O195": 2.192, "O220": 2.635}, "iao_charge": 1.6, "Hf 4f shift, eV": {"HSE06": 0.18, "r²SCAN": 0.17, "PBEsol": 0.17}, "parts_of_PBEsol's_shift_eV": {"initial_state": 0.03, "final_state": 0.14}}, {"atom": "Si126", "place": "0.8 Å into the amorphous SiO₂ from interface 1", "bonds_angstrom": {"O161": 1.606, "O72": 1.613, "O192": 1.616, "O179": 1.628}, "iao_charge": 1.77, "Si 2p shift, eV": {"HSE06": -1.09, "r²SCAN": -1.08, "PBEsol": -1.03}, "parts_of_PBEsol's_shift_eV": {"initial_state": -0.61, "final_state": -0.42}}], "with_the_defect": [{"charge": "+1", "net_spin_moment_mu_B": 0, "Fermi levels at which our DFT code's HSE06 has it lowest of the charges that stayed at the defect, in eV over the valence edge of amorphous HfO₂ where that layer comes nearest, in a gap of 5.55 eV": [0.0, 3.68], "place": "1.7 Å into the amorphous SiO₂ from interface 1", "new_bonds_angstrom": {"O72–H226": 0.97}, "atoms_with_a_hole": [{"atom": "O72", "which": "bonded to the added H", "place": "0.9 Å into the amorphous SiO₂ from interface 1", "bonds_angstrom": {"H226": 0.968, "Si126": 1.706, "Hf24": 2.213}, "bond_angles_degrees": [117, 119, 124], "iao_charge": -0.79, "O 1s shift, eV": {"HSE06": 3.52, "r²SCAN": 3.53, "PBEsol": 3.27}, "parts_of_PBEsol's_shift_eV": {"initial_state": 1.86, "final_state": 1.41}, "change_eV": {"HSE06": 3.4, "r²SCAN": 3.34, "PBEsol": 3.13}, "parts_of_PBEsol's_change_eV": {"initial_state": 2.4, "final_state": 0.73}, "size_check_eV": 0.01}, {"atom": "Hf10", "which": "4.6 Å from the defect's centre", "place": "1.7 Å into the amorphous HfO₂ from interface 1", "bonds_angstrom": {"O179": 1.951, "O177": 2.039, "O215": 2.053, "O91": 2.056, "O195": 2.225, "O220": 2.593}, "iao_charge": 1.61, "Hf 4f shift, eV": {"HSE06": 0.5, "r²SCAN": 0.49, "PBEsol": 0.46}, "parts_of_PBEsol's_shift_eV": {"initial_state": 0.34, "final_state": 0.12}, "change_eV": {"HSE06": 0.32, "r²SCAN": 0.31, "PBEsol": 0.29}, "parts_of_PBEsol's_change_eV": {"initial_state": 0.31, "final_state": -0.02}, "size_check_eV": 0.02}, {"atom": "Si126", "which": "2.3 Å from the defect's centre", "place": "0.9 Å into the amorphous SiO₂ from interface 1", "bonds_angstrom": {"O161": 1.581, "O192": 1.597, "O179": 1.602, "O72": 1.706}, "iao_charge": 1.79, "Si 2p shift, eV": {"HSE06": 0.01, "r²SCAN": -0.03, "PBEsol": -0.06}, "parts_of_PBEsol's_shift_eV": {"initial_state": 0.3, "final_state": -0.36}, "change_eV": {"HSE06": 1.09, "r²SCAN": 1.05, "PBEsol": 0.98}, "parts_of_PBEsol's_change_eV": {"initial_state": 0.91, "final_state": 0.07}, "size_check_eV": 0.02}], "near_atoms_angstrom": {"H226": [0.0, 0.0, 0.0], "O72": [0.39, -0.26, -0.85], "Si126": [2.04, -0.68, -0.86], "O52": [-0.06, 0.56, 2.25], "O197": [-2.15, 0.17, 0.91], "O192": [2.45, -0.98, 0.66], "Hf24": [-0.87, -0.22, -2.67], "O49": [0.04, 2.74, 0.67], "Si151": [-1.61, 0.11, 2.44], "Si140": [0.59, 2.05, 2.04], "O162": [-2.65, -0.02, -1.62], "O58": [0.16, -3.14, -0.5], "O179": [2.79, 0.58, -1.49], "Si154": [-3.2, -0.47, -0.13], "O161": [2.16, -1.94, -1.81], "O90": [2.2, 1.95, 1.81], "O222": [-1.08, 1.76, -2.91], "Hf10": [2.95, 1.04, -3.38]}, "PBEsol's initial-state changes of the near atoms' lines, with no hole, eV": {"O72 1s": 2.4, "Si126 2p": 0.91, "O52 1s": 0.62, "O197 1s": 0.56, "O192 1s": 0.66, "Hf24 4f": 0.64, "O49 1s": 0.36, "Si151 2p": 0.47, "Si140 2p": 0.38, "O162 1s": 0.23, "O58 1s": 0.24, "O179 1s": 0.45, "Si154 2p": 0.3, "O161 1s": 0.5, "O90 1s": 0.33, "O222 1s": 0.27}}, {"charge": "−1", "net_spin_moment_mu_B": 0, "Fermi levels at which our DFT code's HSE06 has it lowest of the charges that stayed at the defect, in eV over the valence edge of amorphous HfO₂ where that layer comes nearest, in a gap of 5.55 eV": [3.69, 5.55], "place": "0.5 Å into the amorphous SiO₂ from interface 1", "new_bonds_angstrom": {"Hf6–O79": 2.79, "Hf10–O72": 2.31, "Hf10–H226": 1.8, "Hf23–O215": 2.07, "Hf24–O77": 2.72, "Hf36–O179": 2.13}, "broken_bonds_angstrom": {"Hf10–O215": 3.9, "Hf10–O220": 3.36, "Hf35–O43": 2.98, "Hf36–O162": 3.3}, "atoms_with_a_hole": [{"atom": "O72", "which": "2.6 Å from the defect's centre", "place": "0.2 Å into the amorphous SiO₂ from interface 1", "bonds_angstrom": {"Si126": 1.637, "Hf24": 2.124, "Hf10": 2.314}, "bond_angles_degrees": [93, 107, 139], "iao_charge": -0.87, "O 1s shift, eV": {"HSE06": 0.7, "r²SCAN": 0.73, "PBEsol": 0.68}, "parts_of_PBEsol's_shift_eV": {"initial_state": 0.07, "final_state": 0.61}, "change_eV": {"HSE06": 0.58, "r²SCAN": 0.55, "PBEsol": 0.54}, "parts_of_PBEsol's_change_eV": {"initial_state": 0.61, "final_state": -0.07}}, {"atom": "Hf10", "which": "bonded to the added H", "place": "1.0 Å into the amorphous HfO₂ from interface 1", "bonds_angstrom": {"H226": 1.801, "O91": 2.048, "O177": 2.064, "O195": 2.123, "O179": 2.149, "O72": 2.314}, "iao_charge": 1.45, "Hf 4f shift, eV": {"HSE06": -0.28, "r²SCAN": -0.23, "PBEsol": -0.2}, "parts_of_PBEsol's_shift_eV": {"initial_state": -0.29, "final_state": 0.09}, "change_eV": {"HSE06": -0.46, "r²SCAN": -0.41, "PBEsol": -0.37}, "parts_of_PBEsol's_change_eV": {"initial_state": -0.32, "final_state": -0.05}}, {"atom": "Si126", "which": "3.3 Å from the defect's centre", "place": "0.8 Å into the amorphous SiO₂ from interface 1", "bonds_angstrom": {"O161": 1.575, "O192": 1.606, "O72": 1.637, "O179": 1.645}, "iao_charge": 1.77, "Si 2p shift, eV": {"HSE06": -0.82, "r²SCAN": -0.83, "PBEsol": -0.79}, "parts_of_PBEsol's_shift_eV": {"initial_state": -0.38, "final_state": -0.41}, "change_eV": {"HSE06": 0.27, "r²SCAN": 0.25, "PBEsol": 0.25}, "parts_of_PBEsol's_change_eV": {"initial_state": 0.22, "final_state": 0.03}}], "near_atoms_angstrom": {"H226": [0.0, 0.0, 0.0], "Hf10": [0.49, -0.96, -1.44], "O61": [0.75, 1.67, 1.77], "O72": [-0.84, -2.45, -0.28], "O91": [-0.31, 0.57, -2.54], "O49": [-1.99, 0.25, 1.88], "O179": [1.65, -2.32, -0.25], "Si122": [1.35, 0.39, 2.54], "O88": [2.53, -0.23, 1.58], "O71": [2.07, 2.12, -0.56], "O177": [2.46, -0.52, -1.87], "O90": [0.13, -0.55, 3.08], "Si131": [1.43, 2.73, 0.77], "Si126": [0.44, -3.29, 0.29], "O195": [-0.81, -1.96, -2.79], "Si125": [-2.75, 1.65, 1.58], "O222": [-2.95, -0.79, -1.88]}, "PBEsol's initial-state changes of the near atoms' lines, with no hole, eV": {"Hf10 4f": -0.32, "O61 1s": -0.4, "O72 1s": 0.61, "O91 1s": -0.1, "O49 1s": -0.27, "O179 1s": 0.43, "Si122 2p": -0.28, "O88 1s": -0.05, "O71 1s": -0.35, "O177 1s": -0.28, "O90 1s": -0.23, "Si131 2p": -0.46, "Si126 2p": 0.22, "O195 1s": 0.02, "Si125 2p": -0.18, "O222 1s": -0.17}}], "agreement_of_the_functionals_on_the_changes": {"margin": 0.1, "all methods": {"on_each_atom's_sign": {"agree": 6, "disagree": 0}, "on_each_pair's_order": {"agree": 14, "disagree": 0, "too_close_to_tell": 1}}, "r²SCAN against HSE06": {"on_each_atom's_sign": {"agree": 6, "disagree": 0}, "on_each_pair's_order": {"agree": 14, "disagree": 0, "too_close_to_tell": 1}, "mean_difference": -0.0183, "mean_absolute_difference_as_percent_of_the_mean_size": 3.4, "mean_absolute_difference_in_changes_between_atoms_as_percent_of_their_mean_size": 3.0}, "PBEsol against HSE06": {"on_each_atom's_sign": {"agree": 6, "disagree": 0}, "on_each_pair's_order": {"agree": 14, "disagree": 0, "too_close_to_tell": 1}, "mean_difference": -0.0633, "mean_absolute_difference_as_percent_of_the_mean_size": 9.2, "mean_absolute_difference_in_changes_between_atoms_as_percent_of_their_mean_size": 9.4}}, "median minutes for one hole on 32 CPUs, with each functional starting from the last one's orbitals": {"PBEsol": 4.8, "r²SCAN": 4.9, "HSE06": 33.0}, "run_times": ["single points of the ground state in VASP, in PBEsol, then r²SCAN, then HSE06, 3 runs (225 to 226 atoms): 2,423 to 4,880 s each on 32 vCPUs (AMD EPYC).", "single points with a core hole in VASP, in PBEsol, then r²SCAN, then HSE06, 21 runs (225 to 226 atoms): 1,559 to 5,924 s each on 32 vCPUs (AMD EPYC, Intel Xeon)."]}